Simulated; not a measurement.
{"formula": "SrRuIr2Ga4", "space_group": "R-3m", "property": "Mössbauer parameters", "of": {"nucleus": "193Ir"}, "method": {"name": "r²SCAN", "program": "dft", "known_error": "These runs use's own PAW data, which differ from the ground state's."}, "notes": ["Spin–orbit coupling is left out, which can move the gradients at and beside Ir. In our tests it moved some heavy elements' by next to nothing, and Bi's in Bi₂Se₃ by over half."], "structure": {"cell": {"a": 4.212, "c": 27.597}, "sites": [["Sr", "3a", 0, 0, 0], ["Ru", "3b", 0, 0, 0.5], ["Ir", "6c", 0, 0, 0.2333], ["Ga", "6c", 0, 0, 0.1345], ["Ga", "6c", 0, 0, 0.4088]], "relaxed_in": "r²SCAN", "starting_structure": "a calculated one from the Alexandria database"}, "values": {"sites": {"Ir": {"isomer_shift_mm_per_s": -0.34, "quadrupole_splitting_mm_per_s": -0.17, "Vzz_1e21_V_per_m2": -1.11, "asymmetry": 0, "Vzz_axis": "along c (towards a neighbouring Ga)"}}}, "ground_state": {"method": "r²SCAN", "program": "dft", "energy_above_hull_meV_per_atom": 68, "magnetic_order": "none"}, "notes_on_the_results": {"notes": ["The parameters are for atoms at rest. Velocities are for the γ ray of 73 keV. The splitting has the sign of eQVzz, for the ground level's tabulated quadrupole moment Q of +751 mb (Stone, IAEA, INDC(NDS)-0833, 2021).", "By Löwdin's projections in the DFT code, Ir's d orbitals hold 8.11 electrons, and dxy + dx²−y² − (dxz + dyz)/2 − dz² is −0.02, with z along the axis of Vzz. These counts move charge from anions to cations, so they compare only between sites with like neighbours, and to about 0.03 electron. A positive imbalance makes Vzz more positive, but uneven p orbitals, which aren't counted, often outweigh it.", "The isomer shift is against Ir metal, from the density at the nucleus by a straight line that is fitted to the measured shifts of 7 sites. So few sites make the known error itself unsure, and five of them are complex ions, which we calculated in salts of our own choice."]}, "run_times": {"this_property": ["r²SCAN single point with electric field gradients (8 atoms, 3,267 k-points): 88 s on 4 vCPUs (Intel Xeon).", "r²SCAN single point with electric field gradients on a coarser k-mesh as a check (8 atoms, 1,350 k-points): 28 s on 4 vCPUs (Intel Xeon).", "r²SCAN single point (8 atoms, 722 k-points): 23 s on 4 vCPUs (AMD EPYC).", "Together these used 9.3 vCPU-minutes."]}}